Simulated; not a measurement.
{"formula": "NiCoP4O12", "space_group": "C2/c", "property": "magnetic ground state among collinear orders", "method": {"name": "r²SCAN+U (U = 2.4 eV on Ni and 2.3 eV on Co)", "program": "dft", "known_error": "On oxides and halides with a U in our tests, it told rightly whether a magnet has a net moment or is an antiferromagnet in 158 of 184, missed measured ordered moments by 0.3 μB on average, and gave an order to 10 of 11 that really have none. Its competing phases and elements may have used one too. Put on one zero, their energies agreed within 0.13 meV per atom in nine of ten, but about one magnetic run in fifty ended in another state."}, "notes": ["The moments are spins alone, and a site's is that within a sphere whose radius is about 0.4 of its atom's shortest bond.", "A label such as O2 counts that element's sites, in the structure's order.", "In our tests on oxides, the gap in r²SCAN with a U missed measured ones by 0.5 eV on average, and was about as often too wide as too narrow."], "caution": "Some of these results are doubtful; see the notes after them.", "values": {"magnetic_order": "antiferromagnetic", "kind_of_order_is_decided_in_this_method": true, "net_moment_μB_per_formula_unit": 0.0, "site_moments_μB": {"Ni": [1.74, -1.74], "Co": [2.64, -2.64], "O2": [0.04, -0.04], "O5": [0.04, -0.04]}, "list_of_orders": [{"order": "the ground state's order (spins opposed in none of the Co–Ni pairs at 3.23 Å, all of the Co–Co pairs at 5.02 Å and none of the Ni–Ni pairs at 5.60 Å)", "energy_meV_per_magnetic_atom": -1.4}, {"order": "spins opposed in half of the Co–Ni pairs at 3.23 Å, none of the Co–Co pairs at 5.02 Å and all of the Ni–Ni pairs at 5.60 Å", "energy_meV_per_magnetic_atom": -0.4}, {"order": "spins opposed in half of the Co–Ni pairs at 3.23 Å, none of the Co–Co pairs at 5.02 Å and none of the Ni–Ni pairs at 5.60 Å", "energy_meV_per_magnetic_atom": -0.4}, {"order": "parallel spins", "energy_meV_per_magnetic_atom": 0}, {"order": "spins opposed in all of the Co–Ni pairs at 3.23 Å, all of the Co–Co pairs at 5.02 Å and none of the Ni–Ni pairs at 5.60 Å", "energy_meV_per_magnetic_atom": 0.7}, {"order": "Co opposed to Ni (spins opposed in all of the Co–Ni pairs at 3.23 Å, none of the Co–Co pairs at 5.02 Å and none of the Ni–Ni pairs at 5.60 Å)", "energy_meV_per_magnetic_atom": 1.6}]}, "structure": {"cell": {"a": 11.72, "b": 8.29, "c": 9.875, "beta": 118.26}, "sites": [["Ni", "4c", 0.25, 0.25, 0], ["Co", "4e", 0, 0.5549, 0.25], ["P", "8f", 0.0092, 0.2365, 0.4761], ["P", "8f", 0.1962, 0.0074, 0.697], ["O", "8f", 0.0346, 0.3802, 0.4079], ["O", "8f", 0.0503, 0.2547, 0.9181], ["O", "8f", 0.0766, 0.1105, 0.1561], ["O", "8f", 0.1424, 0.1409, 0.5646], ["O", "8f", 0.2025, 0.4162, 0.8249], ["O", "8f", 0.2343, 0.0773, 0.8491]], "relaxed_in": "r²SCAN+U (U = 2.4 eV on Ni and 2.3 eV on Co)", "starting_structure": "a calculated one from the Alexandria database"}, "ground_state": {"method": "r²SCAN+U", "program": "dft", "energy_above_hull_meV_per_atom": 0}, "notes_on_the_results": {"notes": ["By their coarse meshes of k-points, the list's energies can be several meV off.", "Spins are parallel out to 3.23 Å, and opposed in all of the Co–Co pairs at 5.02 Å and in all of the Co–Ni pairs at 5.28 Å. The spins form alternating (1 0 −1) layers, 4.6 Å apart.", "This is the lowest state found from ten collinear starts. The list's distances and energies, per Ni or Co atom, are from rougher runs with fewer k-points, on the structure relaxed from parallel spins. With the full k-points, and relaxed only where that promised a gain, this state lies 1.4 meV per Ni or Co atom below parallel spins. Relaxing this order promised next to no gain, so its structure is the one to which the parallel start relaxed. The list leaves out further states, from −0.4 up.", "The electrons with a U may settle in several states, and this is the lowest that a search found in this cell."]}}